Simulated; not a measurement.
{"formula": "Rb4PbO4", "space_group": "P-1", "property": "refractive index and optical absorption", "method": {"name": "r²SCAN by independent particles, moved to HSE06's gap, without excitons, local fields, phonons or spin–orbit coupling", "program": "dft", "known_error": "In our tests on 54 crystals with direct gaps over 1.2 eV, it missed the refractive index measured below the gap by 3% on average, while Abbe numbers were about a quarter too high, and absorption near the edge was often only half the measured."}, "notes": ["If p, d or f levels of Pb form a band edge, spin–orbit coupling mixes them, which can brighten a weak or forbidden transition, though not one that parity forbids, and can shrink the spread between polarisations.", "The onsets share the error of HSE06's gap. In our tests on 150 semiconductors to which it gave 1 to 4 eV, HSE06 missed the measured gap by 0.3 eV on average, and was up to about 1 eV too narrow in ionic ones.", "The remaining notes are on the crystal's structure and ground state.", "The gap in r²SCAN is typically 20 to 30% too narrow, by our tests."], "structure": {"cell": {"a": 6.861, "b": 6.887, "c": 10.253, "alpha": 71.52, "beta": 78.94, "gamma": 66.95}, "sites": [["Rb", "2i", 0.2168, 0.4636, 0.1191], ["Rb", "2i", 0.2407, 0.2627, 0.5303], ["Rb", "2i", 0.2513, 0.9164, 0.3333], ["Rb", "2i", 0.2774, 0.0077, 0.9407], ["Pb", "2i", 0.2789, 0.6544, 0.7466], ["O", "2i", 0.0319, 0.8008, 0.8794], ["O", "2i", 0.121, 0.6645, 0.5893], ["O", "2i", 0.4648, 0.3413, 0.8545], ["O", "2i", 0.4707, 0.8457, 0.6899]], "relaxed_in": "r²SCAN", "starting_structure": "a calculated one from the Materials Cloud three-dimensional crystals database, as copied in the data set Massive Atomic Diversity"}, "values": {"refractive_index_at_long_wavelengths": 1.76, "electronic_permittivity": 3.11, "refractive_index_at_589_nm": 1.83, "refractive_index_at_589_nm_by_polarisation": {"at 41° from c": 1.81, "at 6° from b": 1.83, "at 40° from a": 1.86}, "birefringence_at_long_wavelengths": 0.044, "birefringence_at_589_nm": 0.048, "abbe_number": 14, "onset_of_direct_absorption_at_1_per_μm_eV": 3.25, "onset_above_band_gap_eV": 0.12, "onset_of_direct_absorption_at_10_per_μm_eV": 3.64, "direct_absorption_at_589_nm_per_μm": 0, "efficiency_of_an_ideal_solar_cell_0.5_μm_thick_by_direct_absorption_percent": 2.4}, "ground_state": {"method": "r²SCAN", "program": "dft", "energy_above_hull_meV_per_atom": 0, "magnetic_order": "none"}, "notes_on_the_results": {"notes": ["Every transition is moved up by 0.98 eV, which makes the least direct gap 3.16 eV, as in HSE06. The band gap in HSE06 is 3.13 eV, and without phonons nothing is absorbed between the two.", "The transition across r²SCAN's least direct gap, at Γ, is forbidden or nearly so: its Kane energy 2|p|²/m is under 0.01 eV. The first transition at that point whose mean Kane energy is 1 eV or more lies 0.08 eV higher.", "Some polarisation reaches 1 per μm at 3.22 eV, and at 3.34 eV all of them do, a spread of 0.12 eV. The first polarisation lies at 27° from c and the last at 48° from a, 89° apart.", "Up to 10 eV, the mean ε₂, smoothed, has peaks of 3.7 at 4.3 eV, 3.1 at 6.0 eV, 2.7 at 7.6 eV and 2.2 at 9.2 eV.", "Sunlight (AM1.5G) offers 1.2 mA/cm² above the band gap of 3.13 eV, of which a film 500 nm thick on a mirror, with no reflection at its front, absorbs 0.9. With only the radiative loss of a perfect absorber with that gap, a film's efficiency would be 2.4%."]}, "run_times": {"this_property": ["HSE06 single point with band energies (18 atoms, 24 k-points, bands at 4 k-points): 37 s on 16 vCPUs (AMD EPYC).", "r²SCAN single point with independent-particle optics, 2 runs (18 atoms, 48 k-points): 10 s (1 k-point for the optics, 31 empty bands) and 3.3 min (78 empty bands) on 16 vCPUs (AMD EPYC).", "Together these used 66 vCPU-minutes."]}}